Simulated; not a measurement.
{"formula": "Mg6Au10Zn", "space_group": "P-31m", "property": "orbital make-up of the electronic states", "method": {"name": "r²SCAN, with Löwdin's projections of the states", "program": "our DFT code", "known_error": "In our tests on 61 crystals, our DFT code and VASP agreed within 0.05 eV on a centre and 1 point on a share nine times in ten, but another choice of orbitals often changes a share by 10 to 60% of itself, and typically moves a centre by 0.1 eV, or by 0.3 for an early metal's d and 0.7 for a metal's p."}, "notes": ["Our DFT code projects the states on free atoms' orbitals, made orthogonal by Löwdin's method, and our own script averages over energy, so counts and shares are approximate.", "A shell's centre is the mean energy of the middle 80% of its filled states, over all its element's atoms, and its marks are the means around their 10% and 90% points. Its count includes its share of the bonds, so a formally empty shell has one too.", "In our tests against measurement (in arXiv:1505.05245 and arXiv:2007.11150), r²SCAN put the d states of Zn and Cd 1.6 to 3.2 eV too high.", "Energies are from the Fermi level, and states are counted down to −12 eV, or −17 for Zn 3d. A shell may have gaps between its marks, so its centre is a mean and needn't be a level. Weight in a distant band can pull a mark far out, and the centre too.", "Densities of states are of both spins, and are converged to about 5%, except beside narrow peaks and in dips. Those at the Fermi level are averaged over about 0.1 eV, so beside a steep edge they take in its tail.", "These states are calculated without spin–orbit coupling, which would split Au 5d."], "caution": "Some of these results are doubtful; see the notes after them.", "values": {"filled_shells": {"Au 5d": {"electrons_per_atom": 9.8, "centre_eV": -4.84, "lower_mark_eV": -6.3, "upper_mark_eV": -3.5}, "Zn 3d": {"electrons_per_atom": 10.0, "centre_eV": -7.48, "lower_mark_eV": -7.6, "upper_mark_eV": -6.8}}, "states_at_the_fermi_level_per_eV_per_atom": 0.33, "mean_states_per_eV_per_atom_in_ranges_from_the_fermi_level": {"−1.5 to 0 eV": 0.26, "−0.3 to 0 eV": 0.27, "0 to 0.3 eV": 0.3, "0 to 1.5 eV": 0.26}, "shares_at_the_fermi_level_percent": {"Au 5d": 11, "the rest": 89}, "states_at_the_fermi_level_per_eV_per_atom_of_its_element": {"Au 5d": 0.062, "Zn 3d": 0.006}}, "structure": {"cell": {"a": 7.967, "c": 5.473}, "sites": [["Mg", "6k", 0.3734, 0, 0.2141], ["Au", "2c", "1/3", "2/3", 0], ["Au", "2d", "1/3", "2/3", 0.5], ["Au", "6k", 0.2747, 0, 0.6995], ["Zn", "1a", 0, 0, 0]], "relaxed_in": "r²SCAN", "starting_structure": "a calculated one from the Alexandria database"}, "ground_state": {"method": "r²SCAN", "program": "our DFT code", "energy_above_hull_meV_per_atom": 75, "magnetic_order": "none"}, "notes_on_the_results": {"notes": ["Within 1.5 eV of the Fermi level the density of states, per eV and atom and averaged over about 0.1 eV, is highest (0.33) at the Fermi level. Within 1.5 eV of the Fermi level it is lowest (0.22) at −1.25 eV.", "The rest of the states lies in shells that aren't named, such as most elements' outer s, or in no orbital, as between the atoms. At the Fermi level it is so large that the named shells are a poor description. Most metals' empty p shells aren't projected on, so their neighbours' counts and shares take in part of that weight."]}, "run_times": {"this_property": ["Our DFT code, r²SCAN single point with density of states (17 atoms, 175 k-points, 1,200-point k-mesh for the density of states): 78 s on 16 vCPUs (Intel Xeon)."]}}